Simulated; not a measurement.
{"formula": "Sr6Bi2AsN", "space_group": "P2_1/c", "property": "Bader charges", "method": {"name": "r²SCAN+rVV10, with Bader's analysis of the density", "program": "our DFT code", "known_error": "In our tests on over 100 crystals, our DFT code's and VASP's mean charges of an element differed by 0.01 e in the median, and by about 0.3 e at most, in perchlorates, where our DFT code's match a calculation with all the electrons."}, "notes": ["A Bader charge is not an oxidation state: in a salt it's usually smaller, and in an alloy it also counts how the atoms share the space.", "Our own script averages the atoms' charges, and gives any maximum of the density on a bond between two like atoms of a non-metal or metalloid to those atoms.", "The values leave out spin–orbit coupling.", "The remaining notes are on the crystal's structure and ground state.", "Without spin–orbit coupling, the gap in r²SCAN+rVV10 of a compound of Pb, Bi or Po can be far wider than the real one, as it is in PbTe and Bi₂Te₃.", "With spin–orbit coupling a gap in r²SCAN+rVV10 is usually too narrow, so it needn't be nearer the real one than the gap without."], "structure": {"cell": {"a": 7.712, "b": 7.811, "c": 13.413, "beta": 124.97}, "sites": [["Sr", "4e", 0.2005, 0.0156, 0.2664], ["Sr", "4e", 0.2577, 0.691, 0.0351], ["Sr", "4e", 0.3454, 0.2218, 0.0344], ["Bi", "4e", 0.2584, 0.0401, 0.7503], ["As", "2a", 0, 0, 0], ["N", "2d", 0.5, 0, 0.5]], "relaxed_in": "r²SCAN+rVV10", "starting_structure": "a calculated one from the Alexandria database"}, "values": {"mean_charges_e": {"Sr": 1.37, "Bi": -2.03, "As": -2.07, "N": -2.07}, "mean_basin_volumes_Å3": {"Sr": 22.2, "Bi": 65.9, "As": 43.0, "N": 23.2}}, "ground_state": {"method": "r²SCAN+rVV10", "program": "our DFT code", "energy_above_hull_meV_per_atom": 50, "magnetic_order": "none"}, "run_times": {"this_property": ["Our DFT code, r²SCAN+rVV10 single point with Bader charges (20 atoms, 75 k-points): 24 s on 16 vCPUs (AMD EPYC)."]}}